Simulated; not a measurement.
{"formula": "CuMg4O5", "space_group": "I4/mmm", "property": "dielectric response", "method": {"name": "PBEsol+U (U = 7 eV on Cu) perturbation theory, at 0 K", "program": "dft", "known_error": "In our tests of PBEsol on magnetic insulators, nearly all with a U, the electronic permittivity was typically 17% above the measured one (17 crystals, whose mean errors ran from 5 to 40%), and the static one typically 15% off, mostly too high, and at worst by about 43% (19, many measured at room temperature)."}, "notes": ["HSE06, or a U, can also open a gap in a crystal that is really a metal, and an insulator's response then doesn't apply to it.", "The remaining notes are on the crystal's structure and ground state.", "Without a U, r²SCAN can turn an insulating oxide or halide with moments into a metal.", "r²SCAN can give a metal moments that are too large, or that the real one lacks, and can choose the wrong order."], "caution": "Some of these results are doubtful; see the notes after them.", "structure": {"cell": {"a": 2.984, "c": 20.876}, "sites": [["Cu", "2a", 0, 0, 0], ["Mg", "4e", 0, 0, 0.1999], ["Mg", "4e", 0, 0, 0.4019], ["O", "2b", 0, 0, 0.5], ["O", "4e", 0, 0, 0.0997], ["O", "4e", 0, 0, 0.3004]], "relaxed_in": "r²SCAN", "starting_structure": "a calculated one from the Materials Project"}, "values": {"static_permittivity": null, "electronic_permittivity": null, "ionic_permittivity": null, "refractive_index": null, "principal_refractive_indices": null, "birefringence": null, "reflectance_below_the_gap": null, "electronic_polarisability_Å3_per_formula_unit": null, "static_permittivity_tensor": null, "electronic_permittivity_tensor": null, "born_charges_e": null, "infrared_active_frequencies_cm-1": null, "permittivity_that_each_adds": null, "other_optical_frequencies_cm-1": null, "highest_polar_longitudinal_frequency_cm-1": null}, "ground_state": {"method": "r²SCAN", "program": "dft", "energy_above_hull_meV_per_atom": 38, "magnetic_order": "ferromagnetic", "kind_of_order_is_decided_in_this_method": false}, "notes_on_the_results": {"notes": ["No permittivity is given. In r²SCAN the gap is under 0.3 eV, so the crystal was relaxed again in PBEsol+U, with a U of 7 eV on Cu. These results are for that crystal, and the structure that is given is the one from which it began. The new cell is 0.9% larger. In PBEsol+U the crystal has no gap, so it screens a steady field completely.", "The crystal has no gap in r²SCAN, and a separate run found one of 0.77 eV in HSE06.", "The remaining notes are on the crystal's structure and ground state.", "Learned potentials relaxed some other structures of this formula and put them higher, and DFT didn't calculate them, so one may still be lower.", "The magnetic order is undecided, since the lowest states are too close to rank with confidence.", "The Cu ions lie on a symmetry axis and, by a rough count from the net moment, may have their d level partly filled, and no run started from a Jahn–Teller distortion that alternates from ion to ion. So r²SCAN could have missed a gap that needs such a distortion, or an order of the orbitals or charges."]}, "run_times": {"this_property": ["PBEsol+U single point, 5 runs (10 atoms, spin-polarised): from 6 s (49 k-points, light settings) to 28 s (1,024 k-points) on 4 vCPUs (AMD EPYC), summing to 58 s.", "PBEsol+U search for the lowest filling of the orbitals, 2 runs (10 atoms, 25 k-points, spin-polarised, light settings): 3 to 19 s each on 4 vCPUs (AMD EPYC).", "PBEsol+U relaxation (10 atoms, 400 k-points, spin-polarised, 6 steps): 12 s on 16 vCPUs (AMD EPYC).", "PBEsol+U single point with band energies (10 atoms, 1,024 k-points, bands at 218 k-points, spin-polarised): 12 s on 16 vCPUs (AMD EPYC).", "PBEsol+U single point with band energies (10 atoms, 1,024 k-points, bands at 15 k-points, spin-polarised): 32 s on 4 vCPUs (AMD EPYC).", "Together these used 14 vCPU-minutes."]}}